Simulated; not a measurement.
{"formula": "Rb3PdF6", "space_group": "P2_1/c", "property": "magnetic ordering temperature, exchange couplings and magnons", "method": {"name": "r²SCAN fit to collinear orders' energies, with a classical Monte Carlo", "program": "The DFT code and UppASD 6.0.2", "known_error": "On insulators in our tests, it came within a quarter of the measured ordering temperature for 8 of 17, and was mostly too high."}, "notes": ["The couplings are from the energies of collinear orders, with the relaxed crystal held. 14 runs were made, in cells of up to 40 atoms. The k-meshes have 12 to 24 points.", "The Curie–Weiss temperature is much rougher than an ordering temperature, and can have the wrong sign where couplings compete.", "With the same couplings, quantum spins S would have mean-field and Curie–Weiss temperatures (S + 1)/S times as large as these classical ones.", "The remaining notes are on the crystal's structure and ground state.", "r²SCAN can choose the wrong magnetic order, or give one to a crystal that really has none."], "caution": "Some of these results are doubtful; see the notes after them.", "values": {"neel_temperature_K": null}, "structure": {"cell": {"a": 6.259, "b": 6.222, "c": 11.518, "beta": 122.42}, "sites": [["Rb", "2a", 0, 0, 0], ["Rb", "4e", 0.2566, 0.0095, 0.7501], ["Pd", "2d", 0.5, 0, 0.5], ["F", "4e", 0.2042, 0.1253, 0.4914], ["F", "4e", 0.2952, 0.0042, 0.2741], ["F", "4e", 0.3687, 0.7111, 0.4936]], "relaxed_in": "r²SCAN", "starting_structure": "a calculated one from the Alexandria database"}, "ground_state": {"method": "r²SCAN", "program": "dft", "energy_above_hull_meV_per_atom": 14, "magnetic_order": "antiferromagnetic"}, "notes_on_the_results": {"notes": ["The fit is too poor for any of the figures below to be given as a value. Such a misfit comes from couplings of more than two spins, from orbitals that are filled differently in different orders, or from longer couplings than could be fitted.", "They are fitted to E = −Σ J e·e over pairs of unit vectors, so a positive J favours parallel spins. There are 5 couplings, out to 8.8 Å, which take in those of longer bonds. Of the couplings, 4 are too small to tell from none, and taken as none. The fit has no separate term for one bond within that reach, at 8.83 Å, so its coupling is either missing or taken in by others. The fit misses the energies by 0.29 meV per spin, where those energies span 0.89 meV per spin. The spins are Pd 1.0 μB, by the orders' net moments.", "The chief couplings in meV, each with the first atom's number of such neighbours: Pd–Pd −0.16 (2 at 6.26 Å).", "All of one atom's couplings add up to: Pd −0.32 meV.", "Cooled in UppASD, the model ends in a spiral or canted state, 0.32 meV per spin below this order. In that state the Pd–Pd pairs at 6.26 Å that are parallel in this order have a mean cosine of −1.00. The gain is under twice what the fit misses its own energies by, so it doesn't show which state is really lower.", "In a classical Monte Carlo (UppASD) it is disordered even at a twenty-fifth of the 1.2 K of mean field, so no ordering temperature or magnons are given. Its couplings of over a twentieth of the strongest join the spins only into chains. The Curie–Weiss temperature is −1.2 K for these classical spins.", "The remaining notes are on the crystal's structure and ground state.", "Without a U, the gap in r²SCAN of a compound with moments on an open d shell can be several times too narrow."]}, "run_times": {"this_property": ["r²SCAN single point, 13 runs (spin-polarised): from 13 s to 46 s (both of those: 40 atoms, 12 k-points) on 16 vCPUs (Intel Xeon), summing to 5.2 min.", "r²SCAN single point (20 atoms, 24 k-points, spin-polarised): 26 s on 4 vCPUs (Intel Xeon).", "UppASD, classical Heisenberg Monte Carlo temperature scan with the model's ground state (4 spins and 4 couplings per cell, supercells of some thousands of spins): 8 s on 16 vCPUs (AMD EPYC).", "Together these used 88 vCPU-minutes."]}}